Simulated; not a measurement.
{"formula": "BeSiN2", "space_group": "Pna2_1", "property": "relaxed structure and formation energy", "method": {"name": "r²SCAN", "program": "dft", "known_error": "On compounds other than oxides and halides in our tests, it missed measured formation enthalpies by 0.06 eV per atom and volumes by 1.6% on average. Its competing phases and elements may have used one too. Put on one zero, their energies agreed within 0.13 meV per atom in nine of ten, but about one magnetic run in fifty ended in another state."}, "notes": ["A learned potential took the relaxation's first steps, and DFT finished it. No distortion of lower symmetry was looked for, except any that an order of spins or orbitals brings, so the crystal may be unstable against one.", "The hull is built from a list of measured and predicted phases of these elements, in the same method. Most of those were relaxed by a learned potential and then loosely by DFT, which in a few left the potential's cell as it was.", "A label such as N1 counts that element's sites, in the structure's order.", "The formation energy is relative to hcp Be, diamond Si and N₂ molecules.", "The gap in r²SCAN is typically 20 to 30% too narrow, by our tests."], "values": {"formation_energy_eV_per_atom": -1.399, "energy_above_hull_meV_per_atom": 0, "cohesive_energy_eV_per_atom": 5.91, "band_gap_eV": 5.8, "gap_is_direct": false, "least_direct_gap_eV": 5.96, "density_g_per_cm3": 3.24, "volume_Å3_per_atom": 8.33, "magnetic_order": "none", "dimensions_of_bonding": 3, "is_polar": true, "nearest_neighbours_Å": {"Si–N": 1.73, "Be–N": 1.76}, "neighbours": {"Be": "4 N (1 at 1.76, 2 at 1.77 and 1 at 1.78 Å) [BeN₄ tetrahedron]", "Si": "4 N (1 at 1.73, 2 at 1.74 and 1 at 1.75 Å) [SiN₄ tetrahedron]", "N1": "2 Si at 1.73 and 1.74 Å and 2 Be at 1.77 Å", "N2": "2 Si at 1.74 and 1.75 Å and 2 Be at 1.76 and 1.78 Å"}, "shortest_distances_of_other_pairs_Å": {"Be–Si": 2.86, "Be–Be": 2.87, "Si–Si": 2.87}, "lowest_mixture_of_other_formulas": [{"formula": "Si3N4", "space_group": "P6_3/m", "share_of_atoms": 0.583, "formation_energy_eV_per_atom": -1.283, "structure_is_from": "the Materials Project"}, {"formula": "Be3N2", "space_group": "Ia-3", "share_of_atoms": 0.417, "formation_energy_eV_per_atom": -1.219, "structure_is_from": "the Materials Project"}], "energy_above_that_mixture_meV_per_atom": -143}, "measured": ["Measured at an unlisted temperature: a = 4.977 Å, b = 5.747 Å and c = 4.674 Å (Eckerlin, Zeitschrift für anorganische und allgemeine Chemie 353, 225, 1967; COD 1535904). The relaxed volume is 0.2% smaller. In the measured cell, the relaxed fractional coordinates put every atom within 0.03 Å of its measured place.", "Measured: density 3.24 g/cm³ (298 K, X-ray).", "Measured: volume 8.36 Å³/atom (diffraction)."], "structure": {"cell": {"a": 4.971, "b": 5.741, "c": 4.673}, "sites": [["Be", "4a", 0.083, 0.1253, 0], ["Si", "4a", 0.0851, 0.6251, -0.0003], ["N", "4a", 0.0847, 0.1281, 0.3795], ["N", "4a", 0.0791, 0.6221, 0.374]], "relaxed_in": "r²SCAN", "before_relaxation": {"source": "a measured one from the Crystallography Open Database", "space_group": "Pna2_1", "cell": {"a": 4.977, "b": 5.747, "c": 4.674}, "sites": [["Be", "4a", 0.083, 0.125, 0], ["Si", "4a", 0.083, 0.625, 0], ["N", "4a", 0.083, 0.125, 0.376], ["N", "4a", 0.083, 0.625, 0.376]]}}, "notes_on_the_results": {"notes": ["Through its 4 N, Be shares corners with 4 Be (Be–N–Be 108°) and 8 Si. Through its 4 N, Si shares corners with 8 Be and 4 Si (Si–N–Si 111°).", "Another structure of this formula, one from the Materials Project in space group I-42d, lies 2 meV per atom above the crystal, which counts as a tie, and has nearly the same volume.", "The relaxed crystal is itself among the listed phases, one from the Materials Project, and the Materials Project or the COD lists a sample in its space group.", "No moments survive from a start with parallel spins.", "The band gap is indirect, from Γ to a point near k = (0, 0.35, 0). The least direct gap lies at a point near k = (0, 0.28, 0). Here k is in the reciprocal axes of the conventional cell."]}, "run_times": {"relaxation_and_ground_state": ["r²SCAN single point, 2 runs (16 atoms): 6 s (72 k-points, spin-polarised) and 8 s (300 k-points) on 4 vCPUs (AMD EPYC).", "r²SCAN relaxation (16 atoms, 72 k-points, 5 steps): 6 s on 4 vCPUs (AMD EPYC).", "r²SCAN single point with band energies, 3 runs (16 atoms, 72 k-points): from 4 s (bands at 7 k-points) to 9 s (bands at 95 k-points) on 4 vCPUs (AMD EPYC), summing to 19 s.", "Together these used 2.6 vCPU-minutes."]}}